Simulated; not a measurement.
{"formula": "AcAmB12", "space_group": "P4/mmm", "property": "Bader charges", "method": {"name": "r²SCAN, with Bader's analysis of the density", "program": "our DFT code", "known_error": "In our tests on over 100 crystals, our DFT code's and VASP's mean charges of an element differed by 0.01 e in the median, and by about 0.3 e at most, in perchlorates, where our DFT code's match a calculation with all the electrons."}, "notes": ["Sites are numbered by element in the order of the structure's list, and are given only where an element's atoms differ by 0.05 e or more.", "A Bader charge is not an oxidation state: in a salt it's usually smaller, and in an alloy it also counts how the atoms share the space.", "Our own script averages the atoms' charges, and gives any maximum of the density on a bond between two like atoms of a non-metal or metalloid to those atoms.", "Electrons between the atoms, as in an electride, count as an atom's unless the density has a maximum there.", "The values leave out spin–orbit coupling.", "The remaining notes are on the crystal's structure and ground state.", "Nearly all the compounds of Am from which the hull is built are copies of like elements' compounds, so a missing competing phase is likelier than usual.", "A partly filled 5f shell has several states in r²SCAN, and a calculation can end in one that is up to 0.1 eV per atom above the lowest, with another gap and another ranking of the magnetic orders. In our tests, r²SCAN's volumes for metals with moments on americium ran from 4 to 15% too large. In our tests against measurement, r²SCAN bound trivalent americium too weakly, by about 0.8 eV for each Am atom, and tetravalent by 0.4. So it can make americium divalent where it really isn't.", "The ground state's moments on americium are the spins alone, without the orbital moments that spin–orbit coupling brings. In trivalent americium, the usual kind, the orbital moment cancels the spin, so americium may really have no moment.", "DFT can miss strong correlation in the 5f bands of americium, so the real states at the Fermi level may be quite different.", "r²SCAN can give a metal moments that are too large, or that the real one lacks, and can choose the wrong order."], "structure": {"cell": {"a": 4.174, "c": 8.341}, "sites": [["Ac", "1a", 0, 0, 0], ["Am", "1b", 0, 0, 0.5], ["B", "2h", 0.5, 0.5, 0.1018], ["B", "2h", 0.5, 0.5, 0.4007], ["B", "8t", 0.201, 0.5, 0.2526]], "relaxed_in": "r²SCAN", "starting_structure": "a guess, made by putting other elements into another crystal's structure, with its cell estimated from like compounds, by learned potentials and a fit to DFT's volumes"}, "values": {"mean_charges_e": {"Ac": 1.93, "Am": 1.52, "B": -0.29}, "charges_of_unlike_sites_e": {"B1": -0.35, "B2": -0.23, "B3": -0.29}, "mean_basin_volumes_Å3": {"Ac": 21.4, "Am": 19.9, "B": 8.7}}, "ground_state": {"method": "r²SCAN", "program": "our DFT code", "energy_above_hull_meV_per_atom": 0, "magnetic_order": "antiferromagnetic"}, "notes_on_the_results": {"notes": ["The remaining notes are on the crystal's structure and ground state.", "Spin–orbit coupling takes the ground state's density of states at the Fermi level from 0.09 to 0.12 per eV per atom."]}, "run_times": {"this_property": ["Our DFT code, r²SCAN single point with Bader charges (28 atoms, 288 k-points, spin-polarised): 23 s on 16 vCPUs (AMD EPYC)."]}}